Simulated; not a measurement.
{"formula": "Hf2BN", "space_group": "Cmcm", "property": "electric field gradients and quadrupole couplings", "method": {"name": "r²SCAN", "program": "dft", "known_error": "In our tests on 74 crystals, 83 quadrupole couplings of various elements lay typically 10% from the measured ones, and within 25% four times in five, though small ones can be far off."}, "notes": ["The gradients are for atoms at rest. Vzz is the tensor's principal value of largest size. A coupling is the size of eQVzz/h, for the isotope's tabulated quadrupole moment Q (Stone, IAEA, INDC(NDS)-0833, 2021). A site's number counts its element's sites in the structure's order.", "Spin–orbit coupling is left out, which can move the gradients at and beside Hf. In our tests it moved some heavy elements' by next to nothing, and Bi's in Bi₂Se₃ by over half."], "caution": "Some of these results are doubtful; see the notes after them.", "structure": {"cell": {"a": 3.335, "b": 18.516, "c": 3.18}, "sites": [["Hf", "4c", 0, 0.0721, 0.25], ["Hf", "4c", 0, 0.3083, 0.25], ["B", "4c", 0, 0.4748, 0.25], ["N", "4c", 0, 0.1908, 0.25]], "relaxed_in": "r²SCAN", "starting_structure": "a calculated one from the Alexandria database"}, "values": {"sites": {"Hf1": {"Vzz_1e21_V_per_m2": -8.24, "asymmetry": 0.74, "isotope": "177Hf", "quadrupole_coupling_size_MHz": 671, "highest_NQR_line_MHz": 136}, "Hf2": {"Vzz_1e21_V_per_m2": -6.52, "asymmetry": 0.4, "isotope": "177Hf", "quadrupole_coupling_size_MHz": 531, "highest_NQR_line_MHz": 112}, "B": {"Vzz_1e21_V_per_m2": -0.62, "asymmetry": 0.59, "Vzz_axis": "along a", "isotope": "11B", "quadrupole_coupling_size_MHz": 0.613, "highest_NQR_line_MHz": 0.324}, "N": {"Vzz_1e21_V_per_m2": -1.61, "asymmetry": 0.33, "isotope": "14N", "quadrupole_coupling_size_MHz": 0.798, "highest_NQR_line_MHz": 0.664}}}, "ground_state": {"method": "r²SCAN", "program": "dft", "energy_above_hull_meV_per_atom": 63, "magnetic_order": "none"}, "notes_on_the_results": {"notes": ["By Löwdin's projections, B's p orbital along the axis of Vzz holds 0.96 electrons, and the two across it 0.86 each on average. These counts move charge from anions to cations, so they compare only between sites with like neighbours, and to about 0.03 electron. In our tests an imbalance of under 0.2 electron followed the gradient poorly.", "At Hf1, Hf2 and N, a coarser mesh of k-points may change the gradient by up to a quarter, or by 0.04 × 10²¹ V/m² where it is small."]}, "run_times": {"this_property": ["r²SCAN single point with electric field gradients, 2 runs (8 atoms): 17 s (1,920 k-points) and 23 s (4,000 k-points) on 16 vCPUs (AMD EPYC).", "r²SCAN single point (8 atoms, 880 k-points): 32 s on 4 vCPUs (AMD EPYC).", "Together these used 13 vCPU-minutes."]}}